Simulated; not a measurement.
{"formula": "NaLiMoCl6", "space_group": "P-31c", "property": "refractive index and optical absorption", "method": {"name": "r²SCAN+U by independent particles, moved to HSE06's gap, without excitons, local fields, phonons or spin–orbit coupling", "program": "dft", "known_error": "We have no test on magnets, and in our tests on 54 other crystals with direct gaps over 1.2 eV, it missed the refractive index measured below the gap by 3% on average."}, "notes": ["In a magnet one shift for all transitions is crude, and those within an ion's own shell, which colour many such crystals, are missing.", "The onsets share the error of HSE06's gap. In our one test on a magnet of a 4d or 5d metal HSE06's gap was about 2 eV wider than the measured one, and in 44 magnetic insulators of 3d metals it missed by 0.7 eV on average.", "The remaining notes are on the crystal's structure and ground state.", "The gap in r²SCAN+U may be too narrow, but a U on Mo or W can also open a gap in a crystal that is really a metal.", "r²SCAN+U can choose the wrong magnetic order, or give one to a crystal that really has none."], "caution": "The crystal's structure or ground state is in some doubt; see the notes after the results.", "structure": {"cell": {"a": 6.388, "c": 12.048}, "sites": [["Na", "2b", 0, 0, 0], ["Li", "2c", "1/3", "2/3", 0.25], ["Mo", "2d", "2/3", "1/3", 0.25], ["Cl", "12i", 0.0182, 0.3661, 0.6356]], "relaxed_in": "r²SCAN+U (U = 2.7 eV on Mo)", "starting_structure": "a calculated one from the Alexandria database"}, "values": {"refractive_index_at_long_wavelengths": 1.96, "electronic_permittivity": 3.84, "refractive_index_at_589_nm": 2.06, "refractive_index_at_589_nm_by_polarisation": {"across c": 1.99, "along c": 2.19}, "birefringence_at_long_wavelengths": 0.011, "birefringence_at_589_nm": 0.209, "abbe_number": null, "onset_of_direct_absorption_at_1_per_μm_eV": 1.55, "onset_above_band_gap_eV": 0.24, "onset_of_direct_absorption_at_10_per_μm_eV": 2.87, "direct_absorption_at_589_nm_per_μm": 0.5, "efficiency_of_an_ideal_solar_cell_0.5_μm_thick_by_direct_absorption_percent": 22.8}, "ground_state": {"method": "r²SCAN+U", "program": "dft", "energy_above_hull_meV_per_atom": 9, "magnetic_order": "ferromagnetic", "kind_of_order_is_decided_in_this_method": false}, "notes_on_the_results": {"notes": ["Every transition is moved up by 0.33 eV, which makes the least direct gap 1.53 eV, as in HSE06. The band gap in HSE06 is 1.31 eV, and without phonons nothing is absorbed between the two.", "The transition across r²SCAN+U's least direct gap, at M, is forbidden or nearly so: its Kane energy 2|p|²/m is under 0.01 eV. No transition at that point up to 3.0 eV higher has a mean Kane energy of 1 eV.", "The polarisations' onsets lie close together: their spread, from where one reaches 1 per μm to where all do, is 0.05 eV.", "Up to 9 eV, the mean ε₂, smoothed by 0.1 eV, has 5 peaks, of which the lowest in energy and the most prominent are 0.87 at 1.7 eV, 1.2 at 2.9 eV, 3.3 at 5.5 eV and 3.7 at 6.7 eV.", "Light of 589 nm lies above the direct gap, so the index there is the real part of a complex one, which we haven't tested and which can change fast with the wavelength. The mean index doesn't rise from 656 nm to 486, where it is 2.00 and 1.95, so it has no Abbe number.", "Sunlight (AM1.5G) offers 35.6 mA/cm² above the band gap of 1.31 eV, of which a film 500 nm thick on a mirror, with no reflection at its front, absorbs 24.6 by direct transitions. With only the radiative loss of a perfect absorber with that gap, a film's efficiency would be 22.8%.", "The remaining notes are on the crystal's structure and ground state.", "The magnetic order is undecided, since the lowest states are too close to rank with confidence.", "The gap depends on the order: in r²SCAN+U and on the same k-points, another state, with opposed spins and no net moment, has a gap that is 0.27 eV wider."]}, "run_times": {"this_property": ["HSE06 single point with band energies (18 atoms, 32 k-points, bands at 2 k-points, spin-polarised): 1.8 min on 16 vCPUs (Intel Xeon).", "HSE06 single point with band energies (18 atoms, 32 k-points, bands at 2 k-points, spin-polarised): 55 s on 32 vCPUs (Intel Xeon).", "PBEsol+U single point, 2 runs (18 atoms, 12 k-points, spin-polarised): 9 to 23 s each on 4 vCPUs (Intel Xeon).", "PBEsol+U search for the lowest filling of the orbitals (18 atoms, 12 k-points, spin-polarised, light settings): 2.3 min on 4 vCPUs (Intel Xeon).", "r²SCAN+U single point with independent-particle optics (18 atoms, 108 k-points, 159 bands, k·p interpolation between the k-points, spin-polarised): 86 s on 16 vCPUs (Intel Xeon).", "r²SCAN+U single point with independent-particle optics (18 atoms, 108 k-points, 1 k-point for the optics, 37 empty bands, spin-polarised): 35 s on 16 vCPUs (Intel Xeon).", "Together these used 1.7 vCPU-hours."]}}